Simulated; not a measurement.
{"formula": "CsFePaN3", "space_group": "P2_1/m", "property": "relaxed structure and formation energy", "method": {"name": "r²SCAN", "program": "dft", "known_error": "On compounds of Pa to Cm in our tests, with or without rVV10, it missed over 50 measured formation enthalpies by 0.07 to 0.08 eV per atom and 147 volumes by 2.2% on average. Its competing phases and elements may have used any of our builds. Put on one zero, their energies agreed within 0.13 meV per atom in nine of ten, but about one magnetic run in fifty ended in another state."}, "notes": ["A learned potential took the relaxation's first steps, and DFT finished it. No distortion of lower symmetry was looked for, except any that an order of spins or orbitals brings, so the crystal may be unstable against one.", "The values with spin–orbit coupling rest on a further run, with no atom moved and the spins started along c. All the others leave it out. With Pa to Cm we haven't tested the coupling's effect on the formation energy against measurement, and it can differ much between functionals and between programs.", "The hull is built from a list of measured and predicted phases of these elements, in the same method. Most of those were relaxed by a learned potential and then loosely by DFT, which in a few left the potential's cell as it was.", "In our tests the cohesive energies of 22 transition metals missed by 0.4 eV per atom on average, and a compound carries its elements' errors in proportion.", "In our tests the cohesive energies of Th to Cm missed by up to 1 eV per atom.", "A label such as N1 counts that element's sites, in the structure's order.", "Our list of phases has no other structure of this formula, so none was compared.", "Few compounds of Pa have been made, so a missing competing phase is likelier than usual.", "Protactinium has no stable isotope, so this crystal is radioactive.", "r²SCAN can choose the wrong magnetic order, or give one to a crystal that really has none."], "caution": "Some of these results are doubtful; see the notes after them.", "values": {"formation_energy_eV_per_atom": -0.91, "energy_above_hull_meV_per_atom": 36, "cohesive_energy_eV_per_atom": 5.26, "band_gap_eV": 0.84, "gap_is_direct": false, "least_direct_gap_eV": 0.89, "density_g_per_cm3": 6.23, "volume_Å3_per_atom": 20.53, "magnetic_order": "antiferromagnetic", "kind_of_order_is_decided_in_this_method": true, "net_moment_μB_per_formula_unit": 0.0, "formation_energy_with_spin_orbit_eV_per_atom": -0.924, "band_gap_with_spin_orbit_eV": 0.8, "dimensions_of_bonding": 3, "is_polar": false, "nearest_neighbours_Å": {"Fe–N": 1.87, "Pa–N": 2.25, "Cs–N": 3.23}, "neighbours": {"Cs": "8 N at 3.23 to 3.82 Å, 2 Fe at 3.53 Å and 2 Cs at 3.62 Å", "Fe": "4 N (1 at 1.87, 1 at 1.88 and 2 at 1.92 Å), 2 Fe at 2.59 Å and 2 Pa at 3.11 Å", "Pa": "6 N at 2.25 to 2.39 Å, 2 Fe at 3.11 Å and 4 Pa (2 at 3.55 and 2 at 3.62 Å)", "N1": "1 Fe at 1.87 Å, 2 Pa at 2.28 Å and 3 Cs (1 at 3.23 and 2 at 3.52 Å)", "N2": "3 Pa (1 at 2.25 and 2 at 2.31 Å) and 2 Cs at 3.31 Å", "N3": "3 Fe (1 at 1.88 and 2 at 1.92 Å), 1 Pa at 2.39 Å and 3 Cs (1 at 3.67 and 2 at 3.82 Å)"}, "lowest_mixture_of_other_formulas": [{"formula": "FePa7N12", "space_group": "R-3", "share_of_atoms": 0.476, "formation_energy_eV_per_atom": -1.823, "structure_is_by_analogy": true}, {"formula": "CsN2", "space_group": "Immm", "share_of_atoms": 0.295, "formation_energy_eV_per_atom": -0.231, "structure_is_from": "our own calculations"}, {"formula": "Fe8N", "space_group": "I4/mmm", "share_of_atoms": 0.161, "formation_energy_eV_per_atom": -0.06, "structure_is_from": "the Materials Project"}, {"formula": "Cs", "share_of_atoms": 0.069}], "energy_above_that_mixture_meV_per_atom": 36}, "structure": {"cell": {"a": 8.412, "b": 3.619, "c": 8.595, "beta": 109.73}, "sites": [["Cs", "2e", 0.2077, 0.25, 0.228], ["Fe", "2e", 0.0622, 0.25, 0.6117], ["Pa", "2e", 0.6625, 0.25, 0.149], ["N", "2e", 0.1694, 0.25, 0.8413], ["N", "2e", 0.515, 0.25, 0.8769], ["N", "2e", 0.8756, 0.25, 0.4156]], "relaxed_in": "r²SCAN", "before_relaxation": {"source": "a calculated one from the Alexandria database", "space_group": "P2_1/m", "cell": {"a": 8.407, "b": 3.565, "c": 8.538, "beta": 109.99}, "sites": [["Cs", "2e", 0.2005, 0.25, 0.2296], ["Fe", "2e", 0.0699, 0.25, 0.5917], ["Pa", "2e", 0.6602, 0.25, 0.1573], ["N", "2e", 0.1645, 0.25, 0.8246], ["N", "2e", 0.5183, 0.25, 0.8774], ["N", "2e", 0.8578, 0.25, 0.4404]]}}, "notes_on_the_results": {"notes": ["Through its 4 N, Fe shares edges with 2 Fe and 2 Pa, and corners with 2 Fe (Fe–N–Fe 141°) and 1 Pa. Through its 6 N, Pa shares edges with 2 Fe and 4 Pa, and a corner with 1 Fe. That count leaves out Cs.", "The formation energy is relative to bcc Cs, ferromagnetic bcc Fe, tetragonal Pa and N₂ molecules.", "The band gap is indirect, from a point near k = (0, 0.18, 0) to a point near k = (0.45, 0.28, 0.04). The least direct gap lies at a point near k = (0.1, 0.23, 0.32). Here k is in the reciprocal axes of the conventional cell.", "Without a U, the gap in r²SCAN of a compound with moments on an open d shell can be several times too narrow."]}, "run_times": {"relaxation_and_ground_state": ["The learned potential PET-OMat, first guess at the structure, which DFT may not use (12 atoms): 9 s on 4 vCPUs (Intel Xeon).", "r²SCAN single point, 2 runs (12 atoms): 13 s (40 k-points, spin-polarised) and 13 s (120 k-points, light settings) on 4 vCPUs (Intel Xeon).", "r²SCAN single point, 21 runs (spin-polarised): from 9 s (12 atoms, 120 k-points, light settings) to 36 s (24 atoms, 64 k-points, light settings) on 16 vCPUs (Intel Xeon), summing to 7.4 min.", "r²SCAN relaxation, 3 runs (12 atoms): from 26 s (150 k-points, 8 steps) to 46 s (168 k-points, spin-polarised, 10 steps) on 16 vCPUs (Intel Xeon), summing to 1.8 min.", "r²SCAN single point with band energies, 2 runs (12 atoms, 150 k-points, spin-polarised): 12 s (bands at 39 k-points) and 59 s (bands at 163 k-points) on 16 vCPUs.", "r²SCAN single point with band energies (12 atoms, 48 k-points, bands at 17 k-points, spin-polarised): 41 s on 4 vCPUs (Intel Xeon).", "r²SCAN+SOC single point with band energies (12 atoms, 48 k-points, bands at 17 k-points): 45 s on 16 vCPUs (Intel Xeon).", "Together these used 3.1 vCPU-hours."]}}